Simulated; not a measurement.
{"formula": "ScMgTi2N", "space_group": "P4/mmm", "property": "electric field gradients and quadrupole couplings", "method": {"name": "r²SCAN", "program": "dft", "known_error": "In our tests on 74 crystals, none a known magnet or with a U, 83 quadrupole couplings lay typically 10% from the measured ones, but small ones can be far off, and in four salts with nearly degenerate d orbitals Fe's Mössbauer splittings were mostly 1.6 to 3 times too large."}, "notes": ["The gradients are for atoms at rest. Vzz is the tensor's principal value of largest size. A coupling is the size of eQVzz/h, for the isotope's tabulated quadrupole moment Q (Stone, IAEA, INDC(NDS)-0833, 2021).", "The gradients are those of the magnetic state, whose order, uneven filling of the orbitals or slight distortion can give a site a gradient or an asymmetry that the structure's symmetry forbids. Where it makes a site's atoms differ, the largest is given. An NQR line leaves out the hyperfine field of that order, which would split it."], "caution": "Some of these results are doubtful; see the notes after them.", "structure": {"cell": {"a": 4.208, "c": 4.448}, "sites": [["Sc", "1a", 0, 0, 0], ["Mg", "1c", 0.5, 0.5, 0], ["Ti", "2e", 0, 0.5, 0.5], ["N", "1b", 0, 0, 0.5]], "relaxed_in": "r²SCAN", "starting_structure": "a calculated one from the Alexandria database"}, "values": {"sites": {"Sc": {"Vzz_1e21_V_per_m2": -5.09, "asymmetry": 0.02, "Vzz_axis": "along c (towards a neighbouring N)", "isotope": "45Sc", "quadrupole_coupling_size_MHz": 27.1, "highest_NQR_line_MHz": 5.8}, "Mg": {"Vzz_1e21_V_per_m2": -0.08, "asymmetry": 0.46, "isotope": "25Mg", "quadrupole_coupling_size_MHz": 0.406, "highest_NQR_line_MHz": 0.117}, "Ti": {"Vzz_1e21_V_per_m2": -8.21, "asymmetry": 0.32, "isotope": "49Ti", "quadrupole_coupling_size_MHz": 49.0, "highest_NQR_line_MHz": 10.4}, "N": {"Vzz_1e21_V_per_m2": 0.63, "asymmetry": 0.04, "isotope": "14N", "quadrupole_coupling_size_MHz": 0.31, "highest_NQR_line_MHz": 0.236}}}, "ground_state": {"method": "r²SCAN", "program": "dft", "energy_above_hull_meV_per_atom": 96, "magnetic_order": "antiferromagnetic"}, "notes_on_the_results": {"notes": ["At Mg, Ti and N, a coarser mesh of k-points may change the gradient by up to a quarter, or by 0.04 × 10²¹ V/m² where it is small.", "The remaining notes are on the crystal's structure and ground state.", "Only some starts reach its moments, and DFT often gives such a metal moments that the real one lacks, so this one's may not be real."]}, "run_times": {"this_property": ["r²SCAN single point with electric field gradients, 2 runs (10 atoms, spin-polarised): 68 s (1,296 k-points) and 2.6 min (14×14×14 k-mesh) on 16 vCPUs (Intel Xeon)."]}}